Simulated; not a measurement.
{"formula": "InSe", "space_group": "P6_3/mmc", "property": "point defect", "of": {"defect": "O on Se's site"}, "method": {"name": "HSE06 supercell at one k-point, with the atoms held where r²SCAN+rVV10 left them after a search in PBEsol, and corrected for its size", "program": "VASP 6.6.1, with our DFT code for the band gap and the permittivities, and pydefect 0.10.1 for the correction", "known_error": "This sort of defect wasn't checked systematically, but donors' levels deeper than 0.1 eV were 0.3 eV from measured ones on average, and anion vacancies' 0.5 eV."}, "notes": ["Charges from +2 to −2 were calculated, in a supercell of 56 atoms whose images lie 10.6 Å apart. There, at one mean-value k-point, away from Γ, VASP relaxed 15 defect structures with PBEsol, and then, with r²SCAN+rVV10, the best at each charge that the defect held. A relaxation stops, often at its first step in the second functional, once it is predicted to gain under 4 meV more in the first or 8 meV in the second, and that gain is counted. One that runs out of steps may have up to 50 meV left. The size correction (after Kumagai and Oba) uses a static permittivity of 7.4 to 10.5 by axis.", "VASP then ran HSE06 on one of the defect's structures and on the perfect cell, with the atoms held. Those are the states that were stable in r²SCAN or might become so, and the hybrid hasn't tested any other charge. The valence-band top is the perfect cell's highest level, moved by r²SCAN's step from its k-point to the true top, and the gap of 1.2 eV is HSE06's by our DFT code.", "An electron that might trap itself beside it wasn't sought. Only the nearest neighbours are listed, so longer bonds may be left out."], "caution": "The crystal's structure or ground state is in some doubt; see the notes after the results.", "structure": {"cell": {"a": 4.017, "c": 16.931}, "sites": [["In", "4f", "1/3", "2/3", 0.1677], ["Se", "4f", "1/3", "2/3", 0.5928]], "relaxed_in": "r²SCAN+rVV10", "starting_structure": "a calculated one from the Materials Project"}, "values": {"host_band_gap_eV": 1.2, "stable_charges": [0], "transition_levels": []}, "ground_state": {"method": "r²SCAN+rVV10", "program": "our DFT code", "energy_above_hull_meV_per_atom": 0, "magnetic_order": "none"}, "notes_on_the_results": {"notes": ["The defect is neutral at every Fermi level, with no level found in the gap. No positive state was found to be stable in the gap. No negative state was found to be stable in the gap.", "Counting from the valence-band top, the study from r²SCAN+rVV10's energies, in the same gap, has no level in the gap.", "At a charge of 0, it has 3 In at 2.17 Å, where Se had 3 In at 2.64 Å, and lies 0.7 Å off the site.", "The remaining notes are on the crystal's structure and ground state.", "At its size, the gap in r²SCAN+rVV10 is typically 20 to 40% too narrow, by our tests, and can be under half the real one."]}, "run_times": {"this_property": ["Our DFT code, r²SCAN single point, 2 runs (8 atoms): 5 s (72 k-points) and 9 s (243 k-points) on 4 vCPUs (Intel Xeon 6975P-C).", "Our DFT code, r²SCAN single point with band energies, 3 runs (8 atoms): from 6 s (98 k-points, bands at 4 k-points) to 9 s (128 k-points, bands at 78 k-points) on 4 vCPUs, summing to 23 s.", "Our DFT code, HSE06 single point (8 atoms, 98 k-points): 26 s on 16 vCPUs (AMD EPYC).", "Our DFT code, r²SCAN DFPT Γ-point phonons, permittivity and Born charges with their ground state (8 atoms, 128 k-points, 128-point k-mesh for the density and further k-points of its own for the field's response): 24 s on 16 vCPUs (AMD EPYC).", "pydefect, finite-size charge corrections, 16 runs: 2 to 4 s each on 4 vCPUs (AMD EPYC), summing to 43 s.", "Its runs, timed or not, include those on the perfect crystal, and the semilocal search for the defect's structures."]}}